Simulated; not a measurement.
{"formula": "GdNi12B6", "space_group": "Cmc2_1", "property": "relaxed structure and formation energy", "method": {"name": "r²SCAN", "program": "dft", "known_error": "On alloys and other crystals with few anions or none in our tests, it missed measured formation enthalpies by 0.05 eV per atom and volumes by 1.5% on average. Its competing phases and elements may have used any of our builds. Put on one zero, their energies agreed within 0.13 meV per atom in nine of ten, but about one magnetic run in fifty ended in another state."}, "notes": ["A learned potential took the relaxation's first steps, and DFT finished it. No distortion of lower symmetry was looked for, except any that an order of spins or orbitals brings, so the crystal may be unstable against one.", "The hull is built from a list of measured and predicted phases of these elements, in the same method. Most of those were relaxed by a learned potential and then loosely by DFT, which in a few left the potential's cell as it was.", "In our tests the cohesive energies of 22 transition metals missed by 0.4 eV per atom on average, and a compound carries its elements' errors in proportion.", "The states at the Fermi level are averaged over about 0.1 eV.", "A label such as Ni1 counts that element's sites, in the structure's order.", "r²SCAN can choose the wrong magnetic order in a metal."], "caution": "Some of these results are doubtful; see the notes after them.", "values": {"formation_energy_eV_per_atom": -0.397, "energy_above_hull_meV_per_atom": 0, "cohesive_energy_eV_per_atom": 5.5, "band_gap_eV": 0.0, "states_at_fermi_level_per_eV_per_atom": 0.44, "unenhanced_sommerfeld_coefficient_mJ_per_K2_per_mol_of_atoms": 1.05, "density_g_per_cm3": 8.13, "volume_Å3_per_atom": 9.96, "magnetic_order": "antiferromagnetic", "kind_of_order_is_decided_in_this_method": false, "net_moment_μB_per_formula_unit": 0.0, "dimensions_of_bonding": 3, "is_polar": true, "nearest_neighbours_Å": {"Ni–B": 1.97, "Gd–B": 2.98}, "neighbours": {"Gd": "6 B at 2.98 to 3.26 Å and 18 Ni at 3.00 to 3.36 Å [4 more B at 3.56 to 3.62 Å]", "Ni1": "3 B (2 at 1.98 and 1 at 2.05 Å), 9 Ni at 2.46 to 2.60 Å and 1 Gd at 3.05 Å", "Ni2": "5 B (3 at 2.08 to 2.16 and 2 at 2.65 to 2.90 Å), 9 Ni at 2.46 to 2.58 Å and 1 Gd at 3.05 Å [2 more B at 3.45 Å]", "Ni3": "4 B at 1.97 to 2.07 Å, 8 Ni at 2.45 to 2.61 Å and 1 Gd at 3.10 Å", "Ni4": "3 B (1 at 2.04, 1 at 2.08 and 1 at 2.12 Å), 9 Ni at 2.42 to 2.61 Å and 1 Gd at 3.00 Å", "Ni5": "3 B (1 at 2.01, 1 at 2.03 and 1 at 2.08 Å), 8 Ni at 2.42 to 2.67 Å and 2 Gd at 3.13 and 3.36 Å", "Ni6 and Ni7": "4 B at 2.00 to 2.09 Å, 7 Ni at 2.45 to 2.67 Å and 2 Gd at 3.17 to 3.34 Å [more Ni from 3.26 Å]", "B1, B3 and B4": "7 Ni at 1.97 to 2.16 Å and 1 Gd at 2.98 to 3.26 Å", "B2": "9 Ni (7 at 2.03 to 2.08 and 2 at 2.65 to 2.90 Å) and 1 Gd at 3.07 Å"}, "lowest_mixture_of_other_formulas": [{"formula": "Gd3Ni19B10", "space_group": "C2/m", "share_of_atoms": 0.561, "formation_energy_eV_per_atom": -0.41, "structure_is_from": "the Materials Project"}, {"formula": "Ni2B", "space_group": "I4/mcm", "share_of_atoms": 0.368, "formation_energy_eV_per_atom": -0.288, "structure_is_from": "the Materials Project"}, {"formula": "Ni3B", "space_group": "Pnma", "share_of_atoms": 0.07, "formation_energy_eV_per_atom": -0.241, "structure_is_from": "the Materials Project"}], "energy_above_that_mixture_meV_per_atom": -43}, "structure": {"cell": {"a": 9.487, "b": 7.308, "c": 10.915}, "sites": [["Gd", "4a", 0, 0.1673, 0.0008], ["Ni", "4a", 0, 0.2201, 0.3979], ["Ni", "4a", 0, 0.432, 0.5801], ["Ni", "8b", 0.1315, 0.3264, 0.7631], ["Ni", "8b", 0.1314, 0.3429, 0.2218], ["Ni", "8b", 0.1324, 0.0137, 0.2419], ["Ni", "8b", 0.1822, 0.1865, 0.5603], ["Ni", "8b", 0.1922, 0.4646, 0.4299], ["B", "4a", 0, 0.163, 0.6611], ["B", "4a", 0, 0.4876, 0.3403], ["B", "8b", 0.2066, 0.1935, 0.3754], ["B", "8b", 0.2151, 0.4591, 0.6122]], "relaxed_in": "r²SCAN", "before_relaxation": {"source": "a calculated one from the Materials Project", "space_group": "Cmc2_1", "cell": {"a": 9.56, "b": 7.361, "c": 10.973}, "sites": [["Gd", "4a", 0, 0.1658, 0], ["Ni", "4a", 0, 0.2176, 0.3981], ["Ni", "4a", 0, 0.4349, 0.5785], ["Ni", "8b", 0.1308, 0.3258, 0.7634], ["Ni", "8b", 0.1306, 0.3431, 0.2214], ["Ni", "8b", 0.1319, 0.0135, 0.242], ["Ni", "8b", 0.1827, 0.187, 0.5605], ["Ni", "8b", 0.1938, 0.4651, 0.4294], ["B", "4a", 0, 0.1639, 0.6593], ["B", "4a", 0, 0.4882, 0.3434], ["B", "8b", 0.2066, 0.1951, 0.3749], ["B", "8b", 0.2152, 0.4589, 0.6122]]}}, "notes_on_the_results": {"notes": ["The formation energy is relative to ferromagnetic hcp Gd, ferromagnetic fcc Ni and α-rhombohedral B.", "Another structure of this formula, one from the Materials Project in space group R-3m, lies 3 meV per atom above the crystal, which counts as a tie, and has nearly the same volume.", "The relaxed crystal is itself among the listed phases, one from the Materials Project, and the Materials Project or the COD lists a sample in its space group.", "The magnetic order is undecided, since the lowest states are too close to rank with confidence."]}, "run_times": {"relaxation_and_ground_state": ["The learned potential PET-OMat, first guess at the structure, which DFT may not use (38 atoms): 9 s on 4 vCPUs (AMD EPYC).", "r²SCAN single point, 16 runs (spin-polarised): from 35 s (38 atoms, 32 k-points) to 4.3 min (76 atoms, 50 k-points, light settings) on 16 vCPUs (Intel Xeon), summing to 36 min.", "r²SCAN relaxation (38 atoms, 100 k-points, spin-polarised, 5 steps): 2.5 min on 16 vCPUs (Intel Xeon).", "r²SCAN single point with band energies (38 atoms, 288 k-points, bands at 181 k-points, spin-polarised): 9.8 min on 16 vCPUs (Intel Xeon).", "Together these used 13 vCPU-hours."]}}